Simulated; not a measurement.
{"formula": "V3SeI7", "space_group": "P1", "property": "magnetic ground state among collinear orders", "method": {"name": "r²SCAN+U+rVV10 (U = 1 eV on V)", "program": "dft", "known_error": "On oxides and halides with a U in our tests, it told rightly whether a magnet has a net moment or is an antiferromagnet in 158 of 184, missed measured ordered moments by 0.3 μB on average, and gave an order to 10 of 11 that really have none. Its competing phases and elements may have used any of our builds. Put on one zero, their energies agreed within 0.13 meV per atom in nine of ten, but about one magnetic run in fifty ended in another state."}, "notes": ["The moments are spins alone, and a site's is that within a sphere whose radius is about 0.4 of its atom's shortest bond.", "A label such as V1 counts that element's sites, in the structure's order.", "The values with spin–orbit coupling rest on a further run, with no atom moved and the spins started along c. All the others leave it out.", "In our tests on five chlorides and bromides, the gap in r²SCAN with a U was up to 1.5 eV too narrow.", "With spin–orbit coupling a gap in r²SCAN+U+rVV10 is usually too narrow, so it needn't be nearer the real one than the gap without.", "With a U, an order of the d orbitals can distort a crystal far more than it really does."], "caution": "Some of these results are doubtful; see the notes after them.", "values": {"magnetic_order": "ferromagnetic", "kind_of_order_is_decided_in_this_method": false, "net_moment_μB_per_formula_unit": 6.0, "magnetisation_T": 0.2, "site_moments_μB": {"V1": 2.0, "V2": 1.99, "V3": 1.94, "Se": -0.11, "I7": -0.03, "I3": -0.07, "I2": -0.08, "I1": -0.09, "I5": -0.07, "I4": -0.08, "I6": -0.08}, "with_spin_orbit": {"sizes_of_spin_moments_μB": {"V": 1.99}, "net_spin_moment_μB_per_formula_unit": 6.04}, "without_it_on_the_same_k_points": {"sizes_of_spin_moments_μB": {"V": 1.98}, "net_spin_moment_μB_per_formula_unit": 6.0}, "list_of_orders_from_another_structure_or_filling": [{"order": "spins opposed in 2/3 of the V–V pairs at 3.56 Å, 2/3 at 4.22 Å and all at 6.64 Å", "energy_meV_per_magnetic_atom": -5.0}, {"order": "parallel spins", "energy_meV_per_magnetic_atom": 0}, {"order": "spins opposed in none of the V–V pairs at 3.56 Å, none at 4.22 Å and all at 6.64 Å", "energy_meV_per_magnetic_atom": 2.0}, {"order": "spins opposed in none of the V–V pairs at 3.56 Å, 2/3 at 4.22 Å and none at 6.64 Å", "energy_meV_per_magnetic_atom": 10.0}]}, "structure": {"cell": {"a": 6.594, "b": 7.835, "c": 7.887, "alpha": 60.44, "beta": 89.31, "gamma": 89.41}, "sites": [["V", "1a", 0, 0, 0], ["V", "1a", 0.0056, 0.4836, 0.5144], ["V", "1a", 0.0139, 0.4768, 0.9932], ["Se", "1a", 0.2062, 0.3265, 0.8336], ["I", "1a", 0.2371, 0.8218, 0.3329], ["I", "1a", 0.2397, 0.8216, 0.8426], ["I", "1a", 0.2432, 0.3218, 0.3387], ["I", "1a", 0.7523, 0.1589, 0.1676], ["I", "1a", 0.7555, 0.6511, 0.6709], ["I", "1a", 0.7572, 0.1573, 0.6762], ["I", "1a", 0.76, 0.6537, 0.1702]], "relaxed_in": "r²SCAN+U+rVV10 (U = 1 eV on V)", "starting_structure": "a calculated one, made by putting other elements into a structure from the Materials Project or the Crystallography Open Database and relaxing it with the learned potential PET-OMat"}, "ground_state": {"method": "r²SCAN+U+rVV10", "program": "dft", "energy_above_hull_meV_per_atom": 56}, "notes_on_the_results": {"notes": ["Opposed spins lay about as low or lower in the rougher runs, and that order may not have been relaxed in the structure by which parallel spins then gained, so the kind of order isn't decided.", "By their coarse meshes of k-points, the list's energies can be several meV off.", "The runs in the list of orders had another structure, spin state or filling of the orbitals than the ground state, so their energies don't measure the coupling of its spins.", "The crystal's relaxation began in space group P3m1 with 11 atoms in the primitive cell, and didn't keep that symmetry.", "This is the lowest state found from 15 collinear starts. The list's distances and energies, per V, are from rougher runs with fewer k-points, on the structure to which parallel spins first relaxed. With the full k-points, the best other state lies 18.8 meV per V higher. Relaxing the crystal in its magnetic order failed or led to another order, so its structure is not its own minimum. The list leaves out further states, from +10.3 up.", "Parallel spins gain 74 meV per V by a distortion that changes the crystal's symmetry, to which an opposed order led.", "Another order, which lay 2.0 meV per V above parallel spins in the rougher runs, has no final run on this state's structure. So their lead may be smaller.", "The electrons with a U may settle in several states, and this is the lowest that a search found in this cell. The orbitals with a U have less symmetry than the starting structure, and the atoms were free to follow. A run that starts from free atoms' orbitals, with high parallel spins, ends instead in a metal. That lies 3 meV per atom above the lowest state that a search of the orbitals finds, with both on a starting guess that a learned potential had relaxed and DFT hadn't."]}}